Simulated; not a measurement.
{"formula": "CdC2O4", "space_group": "P2_1/c", "property": "dielectric response", "method": {"name": "r²SCAN perturbation theory, at 0 K", "program": "dft", "known_error": "In our tests against measurements, in r²SCAN, electronic permittivities of main-group and closed-shell compounds were typically 4% too high (65 crystals), and static ones under 20 were 4% off (85, mostly measured at room temperature)."}, "notes": ["The indices and the reflectance, at normal incidence, hold well below the gap and above the vibrations, and the polarisability is by Clausius and Mossotti's relation. A single permittivity is a mean over directions, and the single index and the reflectance follow from the mean electronic permittivity. The principal indices are listed lowest first, and the birefringence is their spread.", "Tensors have x along a and y in the plane of a and b, and a Born tensor is that of the atom at its site's listed position, with a row for each direction of the field. An element's sites are numbered in the structure's order.", "The listed frequencies are harmonic, at Γ and transverse, with each degenerate set given once. Stability away from Γ wasn't calculated.", "The remaining notes are on the crystal's structure and ground state.", "The gap in r²SCAN is typically 20 to 30% too narrow, by our tests."], "structure": {"cell": {"a": 5.829, "b": 5.295, "c": 6.356, "beta": 122.77}, "sites": [["Cd", "2a", 0, 0, 0], ["C", "4e", 0.4552, 0.1209, 0.5382], ["O", "4e", 0.2121, 0.1941, 0.3909], ["O", "4e", 0.3741, 0.7284, 0.7625]], "relaxed_in": "r²SCAN", "starting_structure": "a measured one from the Crystallography Open Database"}, "values": {"static_permittivity": 6.78, "electronic_permittivity": 2.97, "ionic_permittivity": 3.82, "refractive_index": 1.72, "principal_refractive_indices": [1.623, 1.655, 1.877], "birefringence": 0.254, "reflectance_below_the_gap": 0.07, "electronic_polarisability_Å3_per_formula_unit": 7.8, "static_permittivity_tensor": [[8.6, 0, 0.08], [0, 5.41, 0], [0.08, 0, 6.33]], "electronic_permittivity_tensor": [[2.84, 0, 0.38], [0, 2.74, 0], [0.38, 0, 3.32]], "born_charges_e": [{"site": "Cd", "mean": 2.52, "tensor": [[2.5, 0.34, 0.38], [0.37, 2.19, -0.02], [0.52, -0.02, 2.87]]}, {"site": "C", "mean": 1.63, "tensor": [[1.44, -0.06, 0.95], [-0.19, 1.06, -0.01], [0.88, 0.26, 2.38]]}, {"site": "O1", "mean": -1.5, "tensor": [[-1.67, 0.62, -0.54], [0.49, -1.07, -0.05], [-0.81, 0.13, -1.75]]}, {"site": "O2", "mean": -1.39, "tensor": [[-1.02, 0.06, -0.6], [-0.15, -1.08, 0.24], [-0.32, 0.62, -2.06]]}], "infrared_active_frequencies_cm-1": [82, 88, 105, 123, 128, 171, 184, 217, 226, 262, 282, 436, 444, 514, 525, 793, 797, 1335, 1341, 1608, 1622], "permittivity_that_each_adds": [0.05, 1.48, 0.03, 0.1, 0.51, 0.11, 0.02, 0.3, 0.14, 0.54, 0.03, 0.01, 0.03, 0.12, 0.04, 0.03, 0.02, 0.03, 0.02, 0.2, 0.0], "other_optical_frequencies_cm-1": [94, 182, 192, 196, 245, 250, 508, 542, 603, 612, 832, 836, 906, 909, 1453, 1469, 1611, 1627], "highest_polar_longitudinal_frequency_cm-1": 1741}, "ground_state": {"method": "r²SCAN", "program": "dft", "energy_above_hull_meV_per_atom": 86, "magnetic_order": "none"}, "notes_on_the_results": {"notes": ["Of the 3.82 that the ions add to the mean permittivity, 1.48 comes from the vibration at 88 cm⁻¹ (kinetic energy 46% O, 38% Cd and 16% C), 0.54 from that at 262 cm⁻¹ (52% O, 30% Cd and 18% C) and 0.51 from that at 128 cm⁻¹ (47% O, 35% Cd and 18% C). The polar vibrations' mean frequency, weighted by what each adds and taken over inverse squares, is 121 cm⁻¹.", "The lowest optical vibration's kinetic energy is 73% Cd and 20% O, and the highest one's 75% C and 25% O.", "The structure's symmetry forbids piezoelectricity."]}, "run_times": {"this_property": ["r²SCAN DFPT Γ-point phonons, permittivity and Born charges with their ground state (14 atoms, 64 k-points, further k-points of its own for the field's response): 26 s on 16 vCPUs (AMD EPYC)."]}}